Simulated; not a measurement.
{"formula": "Ba2ZrO4", "space_group": "I4/mmm", "property": "surface energy and band edges", "of": {"face": "(1 1 0)", "termination": "half a plane of O, with Ba2ZrO2 at 1.48 Å beneath it as cut"}, "method": {"name": "r²SCAN on a slab, with HSE06 for the band edges that are marked so", "program": "dft", "known_error": "In our tests on ten faces, ionisation energies were on average 0.4 eV off in HSE06 and 0.8 in r²SCAN, and up to 1.1 and 1.7 too low (MgO), and seven faces' affinities 0.3 and 0.4 eV off on average, and up to 0.9 and 1.2; the surface energy is untested."}, "notes": ["The band edges are the crystal's own, and leave out the face's states in the gap.", "The cut leaves half of one plane on each side, and a face that ends in a whole plane can have very different values.", "The cut breaks 20.0 Ba–O (2.89 to 2.97 Å) and 5.0 Zr–O (2.10 Å) bonds per nm², for the two new faces together.", "The slab is bare and stoichiometric. A learned potential (PET-OMat) chose its cut and starting positions, from which r²SCAN relaxed it, with its middle held. A reconstruction may have been missed.", "The remaining notes are on the crystal's structure and ground state.", "The gap in r²SCAN is typically 20 to 30% too narrow, by our tests."], "caution": "Some of these results are doubtful; see the notes after them.", "values": {"surface_energy_J_per_m2": 0.99, "ionisation_energy_eV": 5.43, "electron_affinity_eV": 1.81, "ionisation_energy_hse06_eV": 6.11, "electron_affinity_hse06_eV": 1.51, "gap_at_face_eV": 3.46, "filled_surface_states_above_valence_top_eV": 0.16, "tensile_surface_stress_averaged_over_directions_N_per_m": 0.4, "outer_atoms_move_out_from_slab_middle_A": {"O": -0.41}}, "structure": {"cell": {"a": 4.196, "c": 13.475}, "sites": [["Ba", "4e", 0, 0, 0.3526], ["Zr", "2a", 0, 0, 0], ["O", "4c", 0, 0.5, 0], ["O", "4e", 0, 0, 0.1572]], "relaxed_in": "r²SCAN", "starting_structure": "a calculated one from the Materials Project", "slab": {"atoms": 42, "thickness_A": 17.8, "surface_cell": {"a": 5.93, "b": 7.36, "gamma": 113.8}}}, "ground_state": {"method": "r²SCAN", "program": "dft", "energy_above_hull_meV_per_atom": 0, "magnetic_order": "none"}, "notes_on_the_results": {"notes": ["The surface stress isn't converged with thickness: a thinner slab gives 0.2 N/m."]}, "run_times": {"this_property": ["The learned potential PET-OMat, first guess at the structure, which DFT may not use (7 atoms): 16 s on 4 vCPUs (Intel Xeon).", "The learned potential PET-OMat, screening and relaxations of candidate slabs, 3 runs (at most 128 atoms): from 60 s (1 face) to 5.3 min (13 faces) on 16 vCPUs (AMD EPYC), summing to 7.4 min.", "r²SCAN relaxation in a fixed cell, 2 runs (16 k-points, cell with vacuum): 26 s (21 atoms, 2 steps) and 42 s (14 atoms, 6 steps) on 4 vCPUs.", "r²SCAN relaxation in a fixed cell, 4 runs (cell with vacuum): from 1.9 min (28 atoms, 9 k-points, 6 steps) to 6.2 min (56 atoms, 6 k-points, 13 steps) on 16 vCPUs, summing to 16 min.", "r²SCAN single point, 8 runs: from 5 s (14 atoms, 9 k-points, cell with vacuum) to 92 s (28 atoms, 16 k-points, cell with vacuum) on 4 vCPUs, summing to 3.3 min.", "r²SCAN single point, 4 runs (cell with vacuum): from 22 s (42 atoms, 16 k-points) to 50 s (84 atoms, 9 k-points) on 16 vCPUs, summing to 2.3 min.", "r²SCAN single point with band energies, 3 runs (cell with vacuum): from 17 s (21 atoms, 25 k-points, bands at 23 k-points) to 3.3 min (84 atoms, 9 k-points, bands at 20 k-points) on 16 vCPUs (AMD EPYC), summing to 4.8 min.", "r²SCAN single point with band energies (7 atoms, 75 k-points, bands at 1 k-point): 4 s on 4 vCPUs (Intel Xeon).", "HSE06 single point with band energies (7 atoms, 75 k-points, bands at 3 k-points): 24 s on 16 vCPUs (AMD EPYC).", "HSE06 single point, 3 runs (cell with vacuum): from 13 s (14 atoms, 9 k-points) to 1.8 h (56 atoms, 4 k-points) on 16 vCPUs, summing to 1.9 h.", "Together these used 38 vCPU-hours.", "These runs were for 3 cuts of its faces together."]}}